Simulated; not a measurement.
{"material": "amorphous Y₀.₈Sc₀.₂O₁.₀₉N₀.₂₇ on GaN", "family": "amorphous insulators on GaN and silicon carbide", "design": {"channel": "GaN", "host": "Y", "guest": "Sc", "share": 0.2, "nitrogen": 0.2}, "what": "one cell of amorphous Y₀.₈Sc₀.₂O₁.₀₉N₀.₂₇", "formula": "Sc9Y35N12O48", "method": "Quenched from the melt with the learned potential PET-MAD, which also gave the vibrations, and relaxed with its cell in r²SCAN (our DFT code). The gap with vibrations is from one snapshot, so its difference from the gap at rest is noisy. A gap is at Γ. It passes over one filled level for every 20 anions, and up to as many empty ones that are spread over fewer than ten atoms. The optical permittivity is from r²SCAN in VASP.", "check_against_measurements": {"summary": "Barriers for holes were compared with 18 photoemission values from three groups, mostly of simple oxides on GaN. A change of insulator within one group's values was 0.63 eV off, against 1.03 eV for predicting no change, but among the metal oxides alone it was hardly better than predicting no change. Barriers for electrons failed the same check (1.6 eV off, no better than no change), and oxynitrides, the interface's own dipole and the other properties are unchecked.", "properties": {"barrier for holes": {"bar": "missed, with an error in a change of 0.63 eV, where 0.5 was allowed and predicting no change gives 1.03", "least_change_taken_as_resolved": "0.65 eV"}}, "failed": {"barrier for electrons": "an error in a change of 1.63 eV, against a bar of 0.50 and 1.60 for predicting no change"}}, "known_limit": "Against 12 measured cases on GaN and SiC, ten of this method's conduction edges were within about 0.8 eV, as often high as low. MgO's was about 3 eV too low, and that of an oxide of Al and Ti 1.5 eV too high. So a change in the barrier for electrons between insulators was no better than predicting none.", "caveats": ["By our own rule, a cell is partly crystallised if its cations' strongest Bragg peak is over half a perfect crystal's. Glassy ones have 0.15 to 0.4 of it, and some lie between.", "The hybrid's gaps of these glasses can miss those of real films by about 2 eV either way. Silica's is 9.9 eV against a measured 8.9 (Afanas'ev and Stesmans, 2000), and MgO's barriers on GaN are 2.3 eV for holes and 0.1 for electrons, against a measured 1.2 and 2.8 (Supardan and colleagues, 2019)."], "quench_ps": 13.8, "partly_crystallised": false, "density_g_cm3": 4.684, "optical_permittivity_zz": 4.39, "gap_ev": {"r2scan": 2.79, "hse06": 3.549, "dielectric_dependent_pbe0": 4.109, "dielectric_dependent_pbe0_with_vibrations": 3.941}, "cations": {"Sc": {"anions_around": 5.222, "median_bond_angstrom": 2.125}, "Y": {"anions_around": 5.8, "median_bond_angstrom": 2.303}}, "largest_force_left_ev_angstrom": 0.042, "structure_from_learned_potential": {"lattice_angstrom": [[11.643, 0.0, 0.0], [0.0, 11.643, 0.0], [0.0, 0.0, 11.643]], "sites_fractional": [["O", 0.0321, 0.1439, 0.5906], ["O", 0.2676, 0.0221, 0.3491], ["Y", 0.4412, 0.0089, 0.84], ["O", 0.27, 0.3312, 0.3512], ["Sc", 0.5224, 0.1416, 0.0499], ["Y", 0.4311, 0.5346, 0.7694], ["O", 0.3178, 0.4534, 0.1466], ["O", 0.0909, 0.8951, 0.2307], ["Y", 0.9493, 0.583, 0.731], ["O", 0.1137, 0.5968, 0.1645], ["O", 0.2959, 0.398, 0.8545], ["Y", 0.6815, 0.0532, 0.7205], ["Y", 0.6888, 0.9059, 0.4213], ["Y", 0.2292, 0.2556, 0.9674], ["O", 0.8818, 0.2432, 0.9875], ["Y", 0.4975, 0.7967, 0.6801], ["Y", 0.3991, 0.9674, 0.2268], ["N", 0.6937, 0.472, 0.4795], ["Y", 0.6907, 0.573, 0.8792], ["O", 0.2538, 0.9508, 0.5975], ["Y", 0.9776, 0.0747, 0.9184], ["Y", 0.2118, 0.5428, 0.0047], ["Sc", 0.9818, 0.3712, 0.9271], ["Sc", 0.1824, 0.7586, 0.1769], ["O", 0.3984, 0.5925, 0.9573], ["Y", 0.7316, 0.6858, 0.1533], ["O", 0.0894, 0.3821, 0.057], ["O", 0.4639, 0.1427, 0.2116], ["Y", 0.2101, 0.6221, 0.5602], ["O", 0.6245, 0.7232, 0.9931], ["O", 0.3629, 0.5533, 0.4311], ["Y", 0.8974, 0.9189, 0.216], ["O", 0.6772, 0.1918, 0.0908], ["Sc", 0.8355, 0.1819, 0.1603], ["O", 0.5764, 0.6154, 0.2413], ["O", 0.7679, 0.9897, 0.5699], ["Y", 0.4571, 0.6917, 0.3516], ["Sc", 0.1542, 0.3948, 0.7399], ["O", 0.7345, 0.2384, 0.738], ["O", 0.6051, 0.9023, 0.8113], ["O", 0.0896, 0.9546, 0.8001], ["Sc", 0.8896, 0.4414, 0.4898], ["Sc", 0.6841, 0.6228, 0.5639], ["N", 0.5284, 0.2205, 0.4769], ["Y", 0.9492, 0.6977, 0.3985], ["O", 0.8397, 0.4503, 0.8489], ["N", 0.5933, 0.63, 0.7163], ["Y", 0.2179, 0.5169, 0.3061], ["N", 0.8435, 0.9991, 0.8155], ["O", 0.0774, 0.7191, 0.6783], ["N", 0.9674, 0.8918, 0.4723], ["N", 0.1594, 0.7046, 0.3924], ["Y", 0.7115, 0.2952, 0.9194], ["Y", 0.1828, 0.0967, 0.6946], ["O", 0.8328, 0.2696, 0.5196], ["O", 0.8673, 0.6203, 0.5509], ["N", 0.0736, 0.2439, 0.8314], ["Y", 0.6478, 0.3206, 0.5858], ["Y", 0.388, 0.362, 0.5037], ["Y", 0.6117, 0.1768, 0.3129], ["O", 0.5328, 0.3573, 0.2383], ["O", 0.3767, 0.8396, 0.84], ["O", 0.7886, 0.7924, 0.3117], ["Y", 0.4007, 0.0681, 0.504], ["Y", 0.4317, 0.7697, 0.0109], ["N", 0.9999, 0.4146, 0.6342], ["O", 0.3333, 0.6832, 0.6849], ["O", 0.5636, 0.1571, 0.8721], ["O", 0.2473, 0.1732, 0.1299], ["O", 0.2748, 0.2075, 0.5638], ["Y", 0.9347, 0.8805, 0.6746], ["O", 0.4756, 0.3695, 0.6743], ["Y", 0.9186, 0.2537, 0.691], ["Sc", 0.3641, 0.291, 0.2083], ["O", 0.3175, 0.1503, 0.8307], ["Y", 0.1184, 0.2911, 0.4702], ["N", 0.0407, 0.4552, 0.3824], ["Y", 0.5036, 0.4687, 0.0674], ["O", 0.4953, 0.9991, 0.6499], ["O", 0.848, 0.5771, 0.2673], ["O", 0.2428, 0.4433, 0.6036], ["Y", 0.7553, 0.8486, 0.9061], ["O", 0.8243, 0.3287, 0.2462], ["O", 0.0307, 0.1782, 0.348], ["Y", 0.6848, 0.4586, 0.2855], ["O", 0.5221, 0.9746, 0.3673], ["O", 0.423, 0.2818, 0.022], ["O", 0.2075, 0.7401, 0.9925], ["N", 0.3601, 0.7779, 0.2008], ["Y", 0.8986, 0.0915, 0.4554], ["O", 0.9689, 0.0679, 0.1108], ["N", 0.7806, 0.0598, 0.2974], ["Sc", 0.4526, 0.2938, 0.8335], ["O", 0.8404, 0.7298, 0.7891], ["O", 0.5807, 0.7557, 0.4967], ["Y", 0.1262, 0.0855, 0.2278], ["O", 0.4593, 0.9766, 0.0351], ["O", 0.7013, 0.5062, 0.0742], ["N", 0.5673, 0.4222, 0.8869], ["Y", 0.1996, 0.7961, 0.8067], ["O", 0.0862, 0.5135, 0.851], ["Y", 0.1561, 0.891, 0.4414], ["Y", 0.969, 0.4502, 0.2088], ["O", 0.8382, 0.8238, 0.0726]]}, "structure_after_r2scan": {"lattice_angstrom": [[11.567, 0.099, 0.164], [0.099, 11.743, -0.164], [0.164, -0.164, 11.627]], "sites_fractional": [["O", 0.0293, 0.1389, 0.5854], ["O", 0.2602, 0.0334, 0.3451], ["Y", 0.4401, 0.0086, 0.8445], ["O", 0.2731, 0.3303, 0.3585], ["Sc", 0.5305, 0.138, 0.0523], ["Y", 0.4266, 0.5317, 0.767], ["O", 0.3125, 0.4442, 0.1449], ["O", 0.0825, 0.8942, 0.2358], ["Y", 0.9579, 0.5731, 0.731], ["O", 0.1108, 0.593, 0.1686], ["O", 0.2995, 0.391, 0.8618], ["Y", 0.6817, 0.0508, 0.722], ["Y", 0.6782, 0.9074, 0.4165], ["Y", 0.2314, 0.2549, 0.9724], ["O", 0.8848, 0.2446, 0.987], ["Y", 0.5013, 0.7952, 0.6834], ["Y", 0.3959, 0.9716, 0.2235], ["N", 0.6925, 0.4664, 0.4804], ["Y", 0.6907, 0.5693, 0.8765], ["O", 0.2534, 0.9673, 0.5803], ["Y", 0.973, 0.0756, 0.9105], ["Y", 0.2086, 0.5385, 0.0038], ["Sc", 0.9866, 0.3688, 0.9217], ["Sc", 0.179, 0.755, 0.1844], ["O", 0.3953, 0.5909, 0.9584], ["Y", 0.7305, 0.6875, 0.1517], ["O", 0.0883, 0.3793, 0.0548], ["O", 0.4772, 0.1403, 0.2207], ["Y", 0.2186, 0.634, 0.564], ["O", 0.6234, 0.721, 0.992], ["O", 0.3599, 0.5603, 0.4297], ["Y", 0.8918, 0.9217, 0.2047], ["O", 0.683, 0.1939, 0.0891], ["Sc", 0.8413, 0.1848, 0.1579], ["O", 0.5768, 0.6339, 0.2523], ["O", 0.7412, 0.0148, 0.5506], ["Y", 0.4479, 0.7139, 0.3572], ["Sc", 0.173, 0.3822, 0.7254], ["O", 0.7383, 0.2334, 0.7353], ["O", 0.6043, 0.8997, 0.8085], ["O", 0.0949, 0.9539, 0.8005], ["Sc", 0.8922, 0.4419, 0.4834], ["Sc", 0.6864, 0.6194, 0.5657], ["N", 0.5245, 0.2192, 0.4728], ["Y", 0.9472, 0.7054, 0.3993], ["O", 0.8438, 0.4403, 0.8377], ["N", 0.592, 0.6248, 0.718], ["Y", 0.2168, 0.515, 0.3069], ["N", 0.8435, 0.9886, 0.8095], ["O", 0.0807, 0.7163, 0.6892], ["N", 0.9635, 0.8872, 0.4894], ["N", 0.1595, 0.7103, 0.3896], ["Y", 0.7138, 0.2931, 0.918], ["Y", 0.1796, 0.101, 0.6961], ["O", 0.8398, 0.2735, 0.516], ["O", 0.8718, 0.6153, 0.5502], ["N", 0.0744, 0.2393, 0.8259], ["Y", 0.6492, 0.3146, 0.5851], ["Y", 0.3861, 0.3678, 0.5103], ["Y", 0.6242, 0.2047, 0.3073], ["O", 0.5309, 0.3659, 0.2372], ["O", 0.3739, 0.843, 0.8518], ["O", 0.7939, 0.7993, 0.3093], ["Y", 0.4069, 0.0612, 0.5012], ["Y", 0.4322, 0.7673, 0.0127], ["N", 0.0188, 0.4111, 0.621], ["O", 0.3355, 0.701, 0.6865], ["O", 0.5673, 0.1529, 0.8731], ["O", 0.2563, 0.1659, 0.13], ["O", 0.2501, 0.2497, 0.5934], ["Y", 0.9501, 0.8668, 0.6835], ["O", 0.4806, 0.361, 0.6768], ["Y", 0.922, 0.2622, 0.6859], ["Sc", 0.3677, 0.2873, 0.2112], ["O", 0.3167, 0.1483, 0.8314], ["Y", 0.1106, 0.2817, 0.4583], ["N", 0.0402, 0.4457, 0.3725], ["Y", 0.4995, 0.4649, 0.0652], ["O", 0.4907, 0.9994, 0.6525], ["O", 0.8449, 0.5805, 0.2681], ["O", 0.2805, 0.48, 0.6396], ["Y", 0.7512, 0.8435, 0.9029], ["O", 0.8147, 0.3325, 0.2469], ["O", 0.0206, 0.1684, 0.3376], ["Y", 0.6795, 0.4732, 0.2872], ["O", 0.4923, 0.9279, 0.3755], ["O", 0.4287, 0.2767, 0.0264], ["O", 0.1991, 0.735, 0.9984], ["N", 0.3544, 0.7841, 0.1981], ["Y", 0.8907, 0.0882, 0.4579], ["O", 0.9715, 0.0641, 0.1001], ["N", 0.7758, 0.0632, 0.2904], ["Sc", 0.4549, 0.2907, 0.8345], ["O", 0.8399, 0.7142, 0.7956], ["O", 0.5901, 0.7541, 0.5048], ["Y", 0.125, 0.0795, 0.2175], ["O", 0.4679, 0.9757, 0.0374], ["O", 0.6989, 0.5093, 0.0735], ["N", 0.5679, 0.418, 0.8862], ["Y", 0.2006, 0.7933, 0.8206], ["O", 0.089, 0.5031, 0.8492], ["Y", 0.1501, 0.8999, 0.4359], ["Y", 0.9664, 0.4514, 0.204], ["O", 0.8311, 0.8228, 0.0675]]}, "run_times": ["r²SCAN and HSE06 on the channel's crystal in our DFT code (4 atoms): 11 s on 16 vCPUs (Intel Xeon).", "melt, quench and vibrations of the glass with PET-MAD, 6 runs (104 atoms): 1,548 to 1,673 s each on 4 vCPUs (AMD EPYC).", "r²SCAN relaxation of the glass in our DFT code, 6 runs (104 atoms): 219 to 1,127 s each on 16 vCPUs (Intel Xeon).", "levels of the glass in our DFT code, once with HSE06 and twice with dielectric-dependent PBE0, 6 runs (104 atoms): 398 to 725 s each on 16 vCPUs (Intel Xeon).", "melt and quench of the insulator on the channel with PET-MAD, 10 runs (283 atoms): 1,204 to 2,532 s each on 16 vCPUs (AMD EPYC).", "r²SCAN relaxation of the stack in our DFT code, 10 runs (373 atoms): 457 to 1,214 s each on 16 vCPUs (Intel Xeon)."]}